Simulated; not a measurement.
{"film": "amorphous InGaZnO₄ (cooled at 270 K/ps)", "defect": "one added H", "method": "Plane-wave PAW DFT in VASP 6.6.1, with the potentials In_d, Ga_d_GW, Zn, O and H, at 450 eV, in a periodic amorphous cell of about 72 metal atoms, made self-consistent at the one k-point (¼, ¼, ¼). Each run begins with a rough one in PBEsol, which in a charged cell gives a BRMIX warning, as it starts from neutral atoms. Every run is a single point at a structure that r²SCAN relaxed in our DFT code, in a cell that a learned potential had quenched. A defect's structure is a minimum from a search about one site. It needn't be the lowest there, nor its charge the stable one. The cell has one defect for about 100 O, and a uniform background cancels any charge. Its O are matched to the perfect film's by the least movement, which also names any vacant site, and a distance from the defect is from the nearest of that site and its H. r²SCAN and LAK are meta-GGAs, and HSE06 is a screened hybrid. A quadrupole coupling, as NMR sees it, is C_Q = eQV_zz/h, where V_zz is the largest principal value in size of the electric field gradient at the nucleus, with the atoms at rest and no spin. η is that tensor's asymmetry, from 0 to 1, and near 1 the sign of C_Q means little. Q is 2.85783 for ²H, −25.58 for ¹⁷O, 772 for ¹¹⁵In, 107 for ⁷¹Ga and 122 for ⁶⁷Zn, in mb (Pyykkö, Mol. Phys. 116, 1328, 2018), the last good to 8%. The cores are frozen, so their polarisation is left out. The atoms described are any H, any hydroxyl's O, the nearest metal to any H on metal and, where electrons are trapped, the nearby metal or pair of metals whose spheres gain most s electrons in r²SCAN. Beside an H, those must also match the metals that hold the electrons in our DFT code. If that leaves no O or no metal, the most changed one is added, which is that within 4 Å whose 1s level the defect moves most, up or down. In, Ga and Zn count as bonded to O within 2.65, 2.35 and 2.5 Å, and to H within 2.45, 2.2 and 2.25, and H to O within 1.3.", "film's_making": "The film is modelled by 8 cubic, periodic and stoichiometric cells of 168 atoms, with no surface and no hydrogen of their own. A learned potential cooled each from a melt, at 270 K/ps from 1,900 to 700 K, at no pressure. r²SCAN relaxed the cells to zero pressure, though a cube keeps a shear stress of about 1 GPa, and aged them: it put a vacancy (neutral, and +2) or a proton at each O, or a hydride beside each metal atom, relaxed, undid that and relaxed again, and kept any form that was over 0.04 eV lower with no O–O or metal–metal bond. A wider search can still find lower ones. A sputtered or ALD film isn't made so, and its structure may differ.", "known_errors": "Against PySCF's r²SCAN with all electrons in 11 small molecules, the gradients at In, Ga and Zn were on average 10 to 12% too small with the usual potentials, and 2 to 4% with semicore ones, which free the next s and p shells. With either they were about 4% too small at O, and 3% too large at H. In four cells of amorphous InGaZnO₄, semicore potentials raised In's by 10%, Ga's by 9% and Zn's by 4%. No value here is corrected for that. In five defects' cells with the usual potentials, a cutoff of 600 eV or four k-points moved an element's in r²SCAN by under 1% on average. No larger cell was tried, and no second code has repeated a film.", "lab_check": "Against seven measured couplings of Zn, Ga and O in crystalline oxides and hydroxides, r²SCAN's median miss was 20%, which misses our bar of 15%, LAK's 20% and HSE06's 18%. r²SCAN's were 20 to 26% too small at three Ga, 43% at the one Zn, and up to 17% too large at three O. With semicore potentials, which we tried afterwards, its median miss was 18%. We found none at In or H, or in a film.", "series": "Quadrupole couplings: added H atoms in amorphous InGaZnO₄ (cooled at 270 K/ps)", "cell": {"name": "cell 6, site 100", "atoms_with_no_defect": "In24 Ga24 Zn24 O96", "side_Å": 12.91, "film's_density_g/cm³": 5.75}, "charge": "−1", "hydrogen_is": "a hydroxyl", "atoms_within_4_Å_of_the_defect_or_described_below,_by_their_numbers_in_this_cell,_xyz_in_Å": "H 168: 0.00 0.00 0.00; O 122: 0.54 -0.18 0.78; O 100: 1.17 1.85 -0.78; O 155: -1.38 -1.95 -0.36; Zn 64: 0.10 2.32 0.84; O 137: -2.15 0.14 1.27; In 3: 0.26 -2.38 0.87; In 7: 2.68 -0.25 0.10; Zn 55: -0.73 0.01 2.62; O 109: 1.18 -0.71 -2.34; Zn 50: -1.58 -0.91 -2.06; O 107: -1.21 0.86 -2.65; In 9: 0.80 1.28 -2.82; Ga 37: -2.95 -1.23 0.29; O 93: 0.00 1.86 2.92; O 164: 0.00 -1.76 3.01; O 147: 2.39 -2.08 1.56; O 110: -1.73 3.09 0.65; Ga 25: -2.86 1.80 1.32; O 91: 1.10 -3.45 -0.81; O 97: 3.05 1.03 1.88; O 154: -3.47 -0.70 -1.39; In 0: 0.96 -2.71 -2.75", "about_this_form": ["This form is a minimum in r²SCAN, but not in HSE06. Relaxing it in HSE06 in our DFT code led to another structure, with a move of 0.5 Å and a formation energy about 0.1 eV lower. All values here, HSE06's included, are at r²SCAN's structure.", "In r²SCAN this form's highest filled level lies over the conduction edge or within 0.3 eV of it, so in a larger cell the band may take its electrons.", "Its H is bonded as at charge +1, and metals nearby trap the two further electrons. Except in Ga-rich films with no In, such forms nearly always lie over their site's form at +1 in HSE06, even with the Fermi level at the conduction edge.", "The film doesn't go back once this defect is undone, so its changes include a lasting rearrangement."], "nuclei": [{"nucleus": "²H of atom 168", "is": "a hydroxyl's H", "neighbours_(and_how_many_O_each_metal_has)": "nearest O at 0.967 and 2.32 Å; its O has In at 2.22 Å (6 O), In at 2.24 Å (3 O), Zn at 2.24 Å (5 O)", "C_Q_MHz": {"r²SCAN": 0.297, "LAK": 0.297, "HSE06": 0.3}, "η": {"r²SCAN": 0.04, "LAK": 0.04, "HSE06": 0.04}}, {"nucleus": "¹⁷O of atom 122", "is": "a hydroxyl's O", "neighbours_(and_how_many_O_each_metal_has)": "In at 2.22 Å (6 O), In at 2.24 Å (3 O), Zn at 2.24 Å (5 O); H at 0.967 Å", "from_the_defect_Å": 0.97, "in_the_perfect_film": "Zn at 2.06 Å (5 O), In at 2.10 Å (6 O), Zn at 2.12 Å (5 O), In at 2.21 Å (6 O)", "moved_from_there_Å": 0.19, "in_the_perfect_film_in_r²SCAN": {"C_Q_MHz": 4.62, "η": 0.76}, "C_Q_MHz": {"r²SCAN": -6.11, "LAK": -6.51, "HSE06": -6.08}, "η": {"r²SCAN": 0.34, "LAK": 0.32, "HSE06": 0.34}}, {"nucleus": "¹¹⁵In of atom 7", "is": "a metal with a share of the trapped electrons", "neighbours": "O at 2.22, 2.24 and 2.36 Å; nearest metal Ga at 3.05 Å", "from_the_defect_Å": 2.69, "in_the_perfect_film": "O at 2.10, 2.14, 2.21, 2.27, 2.33 and 2.45 Å; nearest metal In at 3.15 Å", "moved_from_there_Å": 0.37, "s_electrons_gained_in_r²SCAN": 0.31, "in_the_perfect_film_in_r²SCAN": {"C_Q_MHz": -238, "η": 0.35}, "C_Q_MHz": {"r²SCAN": -271, "LAK": -283, "HSE06": -289}, "η": {"r²SCAN": 0.42, "LAK": 0.4, "HSE06": 0.41}}], "other_atoms_within_4_Å": {"columns": "the atom (and its neighbours), its distance from the defect in Å, C_Q in MHz in the perfect film in r²SCAN, the same here in r²SCAN, LAK and HSE06, and η here in r²SCAN", "rows": ["O 100 (InGaZn, was In2GaZn) 2.32 -1.54 3.69 3.54 3.93 0.39", "O 155 (InGaZn) 2.42 4.36 5.05 4.75 5.18 0.28", "Zn 64 (4 O, was 5 O) 2.47 21.2 -17.0 -17.4 -17.5 0.56", "O 137 (Ga2Zn) 2.50 5.26 5.13 4.82 5.30 0.30", "In 3 (6 O) 2.54 147 -113 -113 -121 0.47", "Zn 55 (5 O) 2.72 -6.1 -10.8 -11.0 -11.1 0.71", "O 109 (In2Zn, was In3Zn) 2.72 2.37 -2.79 2.55 -3.13 0.97", "Zn 50 (4 O) 2.76 28.4 23.7 24.1 24.0 0.69", "O 107 (InGaZn) 3.04 5.14 4.85 4.38 5.12 0.47", "In 9 (5 O) 3.19 354 293 291 307 0.06", "Ga 37 (4 O) 3.21 18.9 19.6 19.5 20.3 0.50", "O 93 (GaZn3) 3.46 -3.46 -2.88 -2.80 -2.99 0.40", "O 164 (In2Zn2) 3.48 -2.41 -2.17 -2.09 -2.29 0.59", "O 147 (In3Zn) 3.53 2.39 2.40 2.34 2.62 0.57", "O 110 (Ga2Zn2) 3.60 2.97 2.55 2.39 2.65 0.62", "Ga 25 (4 O) 3.63 14.4 16.0 16.0 16.8 0.50", "O 91 (In2Ga) 3.71 6.02 5.67 5.32 5.91 0.54", "O 97 (InGaZn) 3.73 5.50 4.74 4.36 4.87 0.65", "O 154 (Ga2Zn) 3.80 -3.94 -4.12 -3.90 -4.32 0.94", "In 0 (5 O) 3.98 -253 -121 -119 -126 0.47"]}, "run_times": ["r²SCAN ground state, with core levels and field gradients, in VASP, 2 runs (168 to 169 atoms): 670 to 752 s each on 16 vCPUs (AMD EPYC, Intel Xeon).", "LAK ground state, with core levels and field gradients, in VASP (169 atoms): 671 s on 16 vCPUs (Intel Xeon).", "HSE06 ground state, with core levels and field gradients, in VASP (169 atoms): 3,406 s on 16 vCPUs (AMD EPYC)."]}